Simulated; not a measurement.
{"formula": "Li4Sn3S8", "space_group": "R-3m", "property": "orbital make-up of the electronic states", "method": {"name": "r²SCAN, with Löwdin's projections of the states", "program": "our DFT code", "known_error": "In our tests on 61 crystals, our DFT code and VASP agreed within 0.05 eV on a centre and 1 point on a share nine times in ten, but another choice of orbitals often changes a share by 10 to 60% of itself, and typically moves a centre by 0.1 eV, or by 0.3 for an early metal's d and 0.7 for a metal's p."}, "notes": ["Our DFT code projects the states on free atoms' orbitals, made orthogonal by Löwdin's method, and our own script averages over energy, so counts and shares are approximate.", "A shell's centre is the mean energy of the middle 80% of its filled states, over all its element's atoms, and its marks are the means around their 10% and 90% points. Its count includes its share of the bonds, so a formally empty shell has one too.", "Energies are from the valence-band top, and states are counted down to −17 eV. A shell may have gaps between its marks, so its centre is a mean and needn't be a level. Weight in a distant band can pull a mark far out, and the centre too.", "The shares of the highest filled and the lowest empty state are means over any states that are degenerate with them. Those within 0.3 eV can differ, since a flatter band nearby can outweigh that state.", "The rest of the states lies in shells that aren't named, such as most elements' outer s, or in no orbital, as between the atoms. Most metals' empty p shells aren't projected on, so their neighbours' counts and shares take in part of that weight.", "These states are calculated without spin–orbit coupling, which would split Sn 5p.", "The remaining notes are on the crystal's structure and ground state.", "The gap in r²SCAN is typically 20 to 30% too narrow, by our tests."], "values": {"filled_shells": {"Sn 5s": {"electrons_per_atom": 1.1, "centre_eV": -7.65, "lower_mark_eV": -13.4, "upper_mark_eV": -5.5}, "Sn 5p": {"electrons_per_atom": 2.0, "centre_eV": null, "lower_mark_eV": null, "upper_mark_eV": -2.2}, "S 3p": {"electrons_per_atom": 4.8, "centre_eV": -1.89, "lower_mark_eV": -4.8, "upper_mark_eV": -0.4}}, "shares_within_0.3_eV_of_the_valence_band_top_percent": {"S 3p": 98, "the rest": 2}, "shares_within_0.3_eV_of_the_conduction_band_bottom_percent": {"S 3p": 51, "Sn 5s": 36, "Sn 5p": 1, "the rest": 12}, "shares_of_the_highest_filled_state_percent": {"S 3p": 99, "the rest": 1}, "shares_of_the_lowest_empty_state_percent": {"S 3p": 52, "Sn 5s": 37, "the rest": 12}}, "structure": {"cell": {"a": 7.394, "c": 19.313}, "sites": [["Li", "3a", 0, 0, 0], ["Li", "3b", 0, 0, 0.5], ["Li", "6c", 0, 0, 0.3666], ["Sn", "9d", 0.5, 0, 0.5], ["S", "6c", 0, 0, 0.2422], ["S", "18h", 0.1605, 0.8395, 0.0911]], "relaxed_in": "r²SCAN", "starting_structure": "a calculated one from the Alexandria database"}, "ground_state": {"method": "r²SCAN", "program": "our DFT code", "energy_above_hull_meV_per_atom": 13, "magnetic_order": "none"}, "notes_on_the_results": {"notes": ["Part of Sn 5p lies far down, among the s bands, which pull its lower mark down to −12.5 eV, and can pull its centre too, which comes out at −5.73 eV, so neither is given as a value."]}, "run_times": {"this_property": ["Our DFT code, r²SCAN single point with density of states (15 atoms, 4×4×4 k-mesh, 9×9×9 k-mesh for the density of states): 11 s on 16 vCPUs (AMD EPYC)."]}}